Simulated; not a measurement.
{"formula": "Sr2PdGe", "space_group": "Amm2", "property": "band gap", "method": {"name": "HSE06, without phonons or spin–orbit coupling", "program": "dft", "known_error": "In our tests HSE06 closed several narrow gaps, of up to 0.3 eV, and an optical one of 0.75 eV. A zero can also be false where the real crystal has a lower symmetry."}, "structure": {"cell": {"a": 4.588, "b": 4.791, "c": 10.555}, "sites": [["Sr", "2a", 0, 0, 0], ["Sr", "2b", 0.5, 0, 0.289], ["Pd", "2a", 0, 0, 0.6935], ["Ge", "2b", 0.5, 0, 0.5968]], "relaxed_in": "r²SCAN", "starting_structure": "a calculated one from the Alexandria database"}, "values": {"band_gap_eV": 0.0}, "ground_state": {"method": "r²SCAN", "program": "dft", "energy_above_hull_meV_per_atom": 50, "band_gap_eV": 0.0, "magnetic_order": "none"}, "run_times": {"this_property": ["HSE06 single point with band energies (4 atoms, 162 k-points, bands at 10 k-points): 91 s on 16 vCPUs (AMD EPYC)."]}}